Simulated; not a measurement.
{"formula": "FeNbO4", "space_group": "Pnc2", "property": "magnetic ordering temperature, exchange couplings and magnons", "method": {"name": "r²SCAN linear response, with a classical Monte Carlo", "program": "The DFT code and UppASD 6.0.2"}, "notes": ["The spins are turned slightly, with all the electrons free to relax, and the energy is mapped on E = −Σ J e·e over pairs of unit vectors, so a positive J favours parallel spins.", "The magnons are from linear spin-wave theory without anisotropy.", "The response leaves out the U with which the crystal was relaxed.", "The Curie–Weiss temperature is much rougher than an ordering temperature, and can have the wrong sign where couplings compete.", "A coupling's neighbours are the number of such pairs that an atom of its first site has, on average.", "With the same couplings, quantum spins S would have mean-field and Curie–Weiss temperatures (S + 1)/S times as large as these classical ones.", "The remaining notes are on the crystal's structure and ground state.", "In our tests on oxides, the gap in r²SCAN with a U missed measured ones by 0.5 eV on average, and was about as often too wide as too narrow.", "r²SCAN+U can choose the wrong magnetic order, or give one to a crystal that really has none."], "caution": "Some of these results are doubtful; see the notes after them.", "structure": {"cell": {"a": 4.978, "b": 4.686, "c": 5.634}, "sites": [["Fe", "2a", 0, 0, 0], ["Nb", "2b", 0.5, 0, 0.3589], ["O", "4c", 0.1803, 0.2245, 0.2795], ["O", "4c", 0.332, 0.7293, 0.5554]], "relaxed_in": "r²SCAN+U (U = 2.5 eV on Fe)", "starting_structure": "a calculated one from the Alexandria database"}, "values": {"neel_temperature_K": 171, "mean_field_temperature_K": 341, "curie_weiss_temperature_K": -385, "model_keeps_the_order": true, "magnon_bandwidth_meV": 38, "fastest_magnon_speed_km_per_s": 16, "slowest_magnon_speed_km_per_s": 2.0, "mean_spins_with_what_they_induce_μB": {"Fe": 4.9}, "chief_couplings": [{"pair": "Fe–Fe", "distance_Å": 3.66, "neighbours": 4, "spins": "opposed", "J_meV": -22.2}, {"pair": "Fe–Fe", "distance_Å": 4.69, "neighbours": 2, "spins": "parallel", "J_meV": -0.9}, {"pair": "Fe–Fe", "distance_Å": 6.18, "neighbours": 4, "spins": "opposed", "J_meV": -1.0}, {"pair": "Fe–Fe", "distance_Å": 6.18, "neighbours": 4, "spins": "opposed", "J_meV": -0.1}, {"pair": "Fe–Fe", "distance_Å": 6.84, "neighbours": 2, "spins": "parallel", "J_meV": -1.2}, {"pair": "Fe–Fe", "distance_Å": 6.84, "neighbours": 2, "spins": "parallel", "J_meV": -0.3}]}, "measured": ["Measured on FeNbO4 (monoclinic, P2/c): Curie-Weiss temperature -122 K (fit above 60 K, minor α-Fe2O3 impurity, Curie-Weiss fit).", "Measured on FeNbO4 (phase not stated): Néel temperature 36.81 K (ceramic).", "Measured on FeNbO4 (monoclinic, P2/c): Néel temperature 36.81 K (magnetisation)."], "ground_state": {"method": "r²SCAN+U", "program": "dft", "energy_above_hull_meV_per_atom": 12, "magnetic_order": "antiferromagnetic"}, "notes_on_the_results": {"notes": ["In this calculation it is an insulator.", "All of one atom's couplings add up to: Fe +88.1 meV. In such a sum each counts as positive where it favours this order. The model fades them out between 7 and 14 Å, and each sum is of the faded ones, though the chief couplings are given whole. In the model, parallel spins lie 94 meV per spin above this order, with the structure held.", "In the model this order is stable against every small turn, so no spiral, canting or other order lies lower.", "In one direction its order has next to no stiffness, since its layers or chains are hardly coupled or since couplings cancel, and a lone layer or chain of such spins never quite orders. So the Monte Carlo's figure is only an estimate: the temperature at which the order spreads across the finite sample that was simulated, or across one of its layers. Whether and where the real crystal orders would depend on its anisotropy and on quantum fluctuations, which are left out.", "The response is on a k-mesh of 180 points, with a smearing of 0.05 eV.", "For Cr, Mn, Fe and Ni, r²SCAN's couplings are usually too strong (judging by Alaei et al., arXiv:2504.15764). Classical spins order too low, which partly hides that in the temperature.", "The remaining notes are on the crystal's structure and ground state.", "The crystal lies 12 meV per atom above another structure of this formula, a measured one (COD 2002235) in space group P2/c."]}, "run_times": {"this_property": ["r²SCAN single point (12 atoms, 120 k-points, spin-polarised, light settings): 19 s on 4 vCPUs (AMD EPYC).", "r²SCAN single point with exchange couplings (12 atoms, 180 k-points, spin-polarised): 1.7 min on 16 vCPUs (Intel Xeon).", "UppASD, classical Heisenberg Monte Carlo temperature scan with the model's ground state and spin waves (2 spins and 168 couplings per cell, supercells of some thousands of spins): 2.7 min on 2 vCPUs (AMD EPYC).", "Together these used 33 vCPU-minutes."]}}